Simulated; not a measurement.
{"series": "Displacing an atom X, bonded to 3 A, in crystals AX2 of the 2H structure, with the kick's direction fixed (about 3° off the line of one of its bonds, towards that neighbour, 3° from pointing at a bonded neighbour)", "what_changes": "the crystal", "about": "These values are gathered from the members' own records, and the series may have further members that aren't given here. A pair of members is compared in the methods that have both. The methods disagree on it if two put it in opposite orders, each by more than any stated margin, and it's otherwise too close to tell if one is within that margin. Signs are counted likewise. A percentage is null where the mean size is within the margin. Agreement between methods doesn't show that they're right.", "quantities": [{"quantity": "the threshold displacement energy for any lasting damage, in eV", "methods_and_checks": ["Molecular dynamics in r²SCAN, in VASP, from rest, in cells of about 140 to 200 atoms. The damage may be among any of the crystal's elements, and not only the struck one. In crystals of this sort these thresholds haven't been checked against measurements. In oxides, the same method's least thresholds for O came out 60% and 72% under two measured ones."], "members": [{"member": "S in MoS2", "note": "This is the bulk crystal, in which the next layer stops an atom that would leave a monolayer.", "r²SCAN": 23.7}, {"member": "S in WS2", "note": "This is the bulk crystal, in which the next layer stops an atom that would leave a monolayer.", "r²SCAN": 16.4}, {"member": "Se in WSe2", "note": "The site that is emptied is one of W. This is the bulk crystal, in which the next layer stops an atom that would leave a monolayer.", "r²SCAN": 34.2}]}, {"quantity": "the threshold displacement energy for a vacancy and an interstitial, in eV", "methods_and_checks": ["Molecular dynamics in r²SCAN, in VASP, from rest, in cells of about 140 to 200 atoms. The damage may be among any of the crystal's elements, and not only the struck one. In crystals of this sort these thresholds haven't been checked against measurements. In oxides, the same method's least thresholds for O came out 60% and 72% under two measured ones."], "members": [{"member": "S in MoS2", "note": "This is the bulk crystal, in which the next layer stops an atom that would leave a monolayer.", "r²SCAN": 23.7}, {"member": "S in WS2", "note": "This is the bulk crystal, in which the next layer stops an atom that would leave a monolayer.", "r²SCAN": 16.4}, {"member": "Se in WSe2", "note": "The site that is emptied is one of W. This is the bulk crystal, in which the next layer stops an atom that would leave a monolayer.", "r²SCAN": 34.2}]}, {"quantity": "the energy stored in the relaxed damage that the weakest damaging kick leaves, in eV", "methods_and_checks": ["Single points in VASP, without spin, on the damage that r²SCAN's molecular dynamics left, relaxed in r²SCAN. The members' damage may be of different kinds. These energies haven't been checked against measurements."], "members": [{"member": "S in MoS2", "note": "This is the bulk crystal, in which the next layer stops an atom that would leave a monolayer.", "r²SCAN": 6.05, "PBEsol": 5.59, "RPBE": 5.89, "HSE06": 6.08}, {"member": "S in WS2", "note": "This is the bulk crystal, in which the next layer stops an atom that would leave a monolayer.", "r²SCAN": 6.59, "PBEsol": 6.1, "RPBE": 6.42, "HSE06": 6.66}, {"member": "Se in WSe2", "note": "The site that is emptied is one of W. This is the bulk crystal, in which the next layer stops an atom that would leave a monolayer.", "r²SCAN": 9.05, "PBEsol": 8.7, "RPBE": 9.01, "HSE06": 9.62}], "agreement": {"margin": 0.2, "all methods": {"on_each_member's_sign": {"agree": 3, "disagree": 0}, "on_each_pair's_order": {"agree": 3, "disagree": 0}}, "PBEsol against r²SCAN": {"on_each_member's_sign": {"agree": 3, "disagree": 0}, "on_each_pair's_order": {"agree": 3, "disagree": 0}, "mean_difference": -0.433, "mean_absolute_difference_as_percent_of_the_mean_size": 6.0, "mean_absolute_difference_in_changes_between_members_as_percent_of_their_mean_size": 4.7}, "RPBE against r²SCAN": {"on_each_member's_sign": {"agree": 3, "disagree": 0}, "on_each_pair's_order": {"agree": 3, "disagree": 0}, "mean_difference": -0.123, "mean_absolute_difference_as_percent_of_the_mean_size": 1.7, "mean_absolute_difference_in_changes_between_members_as_percent_of_their_mean_size": 4.3}, "HSE06 against r²SCAN": {"on_each_member's_sign": {"agree": 3, "disagree": 0}, "on_each_pair's_order": {"agree": 3, "disagree": 0}, "mean_difference": 0.223, "mean_absolute_difference_as_percent_of_the_mean_size": 3.1, "mean_absolute_difference_in_changes_between_members_as_percent_of_their_mean_size": 18.0}}}]}